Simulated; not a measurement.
{"material": "amorphous SiO₂/largely crystalline HfO₂ with an oxide layer of 50% Sc and 50% Te", "family": "dipole layers between amorphous silica and largely crystalline hafnia", "design": {"dopant": "Sc", "codopant": "Te", "share": 50}, "added_cations_1e14_per_cm2": {"Sc": 3.63, "Te": 3.63}, "method": "Learned potentials made this structure. NEP89 quenched the two films, and PET-MAD relaxed them, and then, with every mass set to 25 u, melted the middle of the stack at 5000 K, held it at 3200 K for 4.5 ps, cooled it to 1400 K in 9 ps and then to 100 K, and relaxed it. r²SCAN at 500 eV (PAW, Γ point, dipole correction) then relaxed it for up to 12 steps, towards 0.12 eV/Å. Atoms tagged 0 stayed where the potentials put them, and those tagged 2 moved as one body. The undoped stacks' and crystalline oxides' values were calculated beforehand in the DFT code, with the same PAW files. A threshold shift is the vacuum step of a blank, which is the same stack with a layer of HfO₂, less this stack's.", "check_against_measurements": "This method missed its check: for six elements, differences between mean shifts were 0.32 V off, where 0.25 was allowed and predicting no change gives 0.44. That supports a large change's direction, and not its size. The other quantities are unchecked. Measured with Sc alone, in other stacks: −0.05 V for a whole film of its oxide, with fixed charge taken out (Adachi et al., ECS Transactions 11(4), 157, 2007). No measured shift was compared for Te.", "limits": "There is no silicon channel, gate metal or fixed charge, and the layer was put at the interface by hand. The potentials have no explicit long-range electrostatics. PET-MAD's energies favour large dipoles more than r²SCAN's do, so it probably exaggerates differences between layers. The slab's free faces can set its gap. The melt's height is fixed by an assumed volume for each oxide, which the added thickness mostly repeats.", "note": "This is one small glass. Its step scatters from glass to glass by 0.6 to 1.2 V, depending on the layer, so only the mean of many is a prediction. A state's shares are as the DFT code divides it among the atoms, and another division would give other shares.", "zero_of_the_shifts": "The blank only adds HfO₂ to HfO₂, which should shift nothing, yet its vacuum step lies 0.26 ± 0.05 V from that of the stack with no layer, for an unknown cause. So the zero of these shifts is unsure by about that much, and those from the blank were mostly more negative than the measured ones.", "threshold_shift_of_all_cells_V": {"mean": -0.511, "standard_error": 0.065, "cells": 126, "mean_from_the_stack_with_no_layer": -0.248}, "r2SCAN": {"vacuum_step_hafnia_less_silica_eV": -0.503, "slab_gap_eV": 3.014, "highest_filled_state_shares": {"O": 0.95, "Si": 0.0, "Hf": 0.05, "Te": 0.0, "Sc": 0.0}, "lowest_empty_state_shares": {"O": 0.43, "Si": 0.01, "Hf": 0.03, "Te": 0.51, "Sc": 0.03}, "threshold_shift_V": -0.044, "largest_force_left_eV_per_angstrom": 0.053, "dopants": {"Sc": {"effective_coordination_number": 4.72, "oxygen_bond_angstrom": 2.043, "share_of_its_oxygens_on_Si": 0.25, "share_of_its_oxygens_on_Hf": 0.75}, "Te": {"effective_coordination_number": 3.13, "oxygen_bond_angstrom": 1.901, "share_of_its_oxygens_on_Si": 0.15, "share_of_its_oxygens_on_Hf": 0.69}}, "Si_O_Si_bridges": 44, "oxygens_on_one_Si": 8, "O_O_bonds": 0}, "structure_from_the_learned_potentials": {"cell_angstrom": [10.5, 10.5, 29.0], "elements": "O O Si Si O O O O O Si O O O Si Si Si O O Si O Si O O Si O Si O Si O O O O O O O Si Si O Si O Si Si Si O O O Si Si O Si O O O O Si O O Si O O O O O O Si O O O O O Si O Hf O O O O Hf Hf Hf O O O O O Hf O Hf O Hf O O O O Hf Hf O O Hf O O O Hf Hf Hf O O O O Hf O O Hf O O Hf Hf O O O O O O O O Hf O Hf O O O O Hf O O O Hf Hf O Hf O O Hf O O Te Sc O O O O Sc O Te O Sc O O Te O O O O O Sc Te", "tags": "0101110001010011111010110011101101100000001000010100000110111011010100112212122211112121211122221212111212221122211211221221111211121221222112121111111111111111111111", "positions_angstrom": [[4.548, 9.423, 6.089], [9.825, 3.419, 9.172], [1.286, 8.733, 8.698], [0.38, 2.274, 9.658], [3.39, 1.752, 13.379], [3.53, 1.466, 10.644], [8.358, 1.677, 8.259], [8.595, 7.397, 7.552], [8.01, 4.345, 7.364], [4.327, 6.688, 10.057], [7.079, 8.586, 5.599], [10.319, 1.027, 10.54], [4.397, 6.359, 8.476], [4.321, 5.8, 6.979], [5.351, 8.81, 11.948], [3.3, 0.762, 12.086], [8.751, 8.451, 9.884], [5.252, 5.791, 11.025], [8.714, 5.471, 11.225], [0.946, 1.65, 8.241], [9.374, 7.256, 8.956], [2.76, 8.645, 8.01], [5.905, 1.183, 9.484], [5.824, 4.276, 11.192], [8.089, 6.135, 5.373], [7.242, 4.876, 6.02], [5.034, 7.96, 13.308], [4.539, 2.086, 9.532], [6.976, 9.078, 11.839], [6.336, 0.711, 5.117], [4.792, 8.183, 10.557], [2.76, 6.496, 10.519], [6.229, 2.314, 7.156], [7.441, 4.462, 11.189], [2.063, 4.666, 12.69], [0.662, 1.818, 6.63], [0.393, 9.435, 6.023], [3.767, 2.085, 8.091], [6.037, 2.273, 5.559], [2.039, 2.406, 6.054], [8.977, 3.139, 7.828], [6.831, 1.205, 8.157], [0.47, 10.236, 11.272], [0.237, 0.528, 5.724], [6.647, 10.227, 7.536], [4.456, 2.57, 5.418], [3.451, 2.866, 6.673], [8.484, 8.461, 11.486], [1.895, 8.942, 5.581], [0.736, 3.753, 12.181], [9.952, 2.892, 6.545], [6.951, 3.549, 5.047], [3.434, 4.455, 6.956], [9.718, 8.455, 5.43], [8.378, 7.651, 5.965], [5.114, 3.554, 9.896], [1.253, 3.109, 10.755], [3.227, 8.516, 6.436], [9.685, 9.494, 12.002], [9.463, 3.611, 19.811], [1.745, 0.162, 12.259], [3.613, 6.975, 6.109], [6.775, 2.123, 18.259], [3.404, 7.53, 15.553], [6.135, 9.835, 6.038], [9.011, 5.874, 9.687], [0.512, 7.299, 8.874], [8.412, 6.906, 11.996], [0.296, 9.447, 7.636], [5.799, 5.492, 6.413], [4.685, 7.144, 14.68], [1.304, 9.416, 10.142], [1.539, 0.178, 22.423], [5.374, 8.933, 21.944], [1.191, 7.142, 20.228], [0.17, 0.182, 23.896], [4.128, 5.317, 17.104], [9.376, 1.928, 23.523], [1.538, 7.179, 22.422], [9.376, 8.927, 23.526], [6.01, 7.19, 15.685], [0.604, 9.857, 17.992], [0.868, 7.125, 16.881], [9.098, 8.071, 19.555], [5.419, 7.182, 23.902], [5.354, 5.403, 19.828], [8.23, 0.178, 23.952], [2.823, 6.904, 17.47], [2.65, 1.928, 22.14], [0.415, 5.231, 19.766], [1.388, 3.636, 20.41], [3.186, 8.837, 18.203], [0.171, 7.181, 23.897], [8.23, 3.679, 23.95], [4.123, 8.927, 23.527], [6.787, 7.179, 22.428], [2.654, 3.353, 15.578], [0.123, 5.434, 21.939], [2.659, 0.324, 18.338], [7.898, 1.929, 22.14], [1.515, 0.181, 20.234], [9.581, 5.44, 18.19], [5.377, 1.953, 19.742], [1.538, 3.679, 22.422], [4.843, 8.676, 19.703], [8.23, 7.178, 23.953], [5.419, 0.18, 23.901], [7.899, 5.43, 22.139], [4.146, 0.193, 19.751], [3.044, 3.566, 17.626], [7.901, 8.928, 22.14], [5.419, 3.68, 23.902], [4.122, 5.428, 23.528], [0.64, 7.229, 12.319], [4.179, 1.624, 17.617], [4.123, 1.927, 23.529], [7.918, 9.609, 19.361], [6.532, 5.279, 18.233], [0.124, 8.933, 21.94], [5.372, 5.433, 21.945], [6.313, 7.261, 20.339], [0.17, 3.68, 23.895], [2.978, 3.679, 23.95], [6.182, 8.907, 18.188], [1.593, 0.715, 16.189], [0.147, 1.968, 19.766], [6.594, 3.674, 20.331], [6.788, 0.178, 22.429], [6.579, 0.202, 20.354], [9.447, 0.212, 19.978], [1.836, 5.108, 18.25], [2.978, 0.178, 23.951], [7.207, 8.717, 16.362], [0.123, 1.933, 21.938], [2.652, 8.929, 22.136], [8.63, 7.354, 16.445], [9.375, 5.428, 23.524], [6.787, 3.679, 22.428], [5.372, 1.934, 21.944], [6.093, 5.123, 16.255], [1.752, 2.163, 18.451], [2.977, 7.178, 23.95], [0.308, 8.947, 19.844], [2.651, 5.429, 22.138], [0.477, 2.696, 13.35], [10.141, 0.394, 16.679], [4.19, 3.659, 14.056], [5.906, 10.281, 15.477], [9.936, 4.686, 11.935], [7.762, 1.631, 15.285], [4.512, 10.177, 12.216], [8.026, 3.829, 18.413], [4.221, 3.654, 19.363], [9.892, 5.973, 16.402], [5.429, 3.297, 15.632], [1.77, 1.903, 14.604], [7.967, 4.496, 16.347], [4.772, 5.551, 14.381], [2.305, 6.609, 12.415], [8.153, 9.358, 14.602], [5.37, 3.506, 12.504], [9.767, 1.888, 17.772], [3.967, 6.831, 19.352], [8.353, 10.043, 17.436], [5.978, 1.636, 16.55], [7.169, 0.368, 14.069]]}, "structure_after_r2SCAN": {"cell_angstrom": [10.5, 10.5, 29.0], "elements": "O O Si Si O O O O O Si O O O Si Si Si O O Si O Si O O Si O Si O Si O O O O O O O Si Si O Si O Si Si Si O O O Si Si O Si O O O O Si O O Si O O O O O O Si O O O O O Si O Hf O O O O Hf Hf Hf O O O O O Hf O Hf O Hf O O O O Hf Hf O O Hf O O O Hf Hf Hf O O O O Hf O O Hf O O Hf Hf O O O O O O O O Hf O Hf O O O O Hf O O O Hf Hf O Hf O O Hf O O Te Sc O O O O Sc O Te O Sc O O Te O O O O O Sc Te", "tags": "0101110001010011111010110011101101100000001000010100000110111011010100112212122211112121211122221212111212221122211211221221111211121221222112121111111111111111111111", "positions_angstrom": [[4.548, 9.423, 6.089], [9.821, 3.441, 9.162], [1.286, 8.733, 8.698], [0.424, 2.344, 9.637], [3.517, 1.815, 13.326], [3.544, 1.618, 10.621], [8.358, 1.677, 8.259], [8.595, 7.397, 7.552], [8.01, 4.345, 7.364], [4.377, 6.773, 10.03], [7.079, 8.586, 5.599], [10.404, 1.127, 10.574], [4.397, 6.359, 8.476], [4.321, 5.8, 6.979], [5.469, 8.927, 11.781], [3.393, 0.845, 12.033], [8.824, 8.516, 9.853], [5.228, 5.82, 11.007], [8.738, 5.551, 11.216], [0.946, 1.65, 8.241], [9.382, 7.286, 8.945], [2.76, 8.645, 8.01], [5.91, 1.198, 9.485], [5.861, 4.326, 11.106], [8.089, 6.135, 5.373], [7.242, 4.876, 6.02], [5.118, 8.046, 13.092], [4.58, 2.155, 9.503], [7.085, 9.213, 11.743], [6.336, 0.711, 5.117], [4.987, 8.251, 10.385], [2.817, 6.733, 10.531], [6.229, 2.314, 7.156], [7.468, 4.549, 11.194], [2.11, 4.811, 12.575], [0.662, 1.818, 6.63], [0.393, 9.435, 6.023], [3.767, 2.085, 8.091], [6.037, 2.273, 5.559], [2.039, 2.406, 6.054], [8.977, 3.139, 7.828], [6.831, 1.205, 8.157], [0.561, 10.312, 11.253], [0.237, 0.528, 5.724], [6.647, 10.227, 7.536], [4.456, 2.57, 5.418], [3.451, 2.866, 6.673], [8.579, 8.548, 11.455], [1.895, 8.942, 5.581], [0.808, 3.871, 12.077], [9.952, 2.892, 6.545], [6.951, 3.549, 5.047], [3.434, 4.455, 6.956], [9.718, 8.455, 5.43], [8.378, 7.651, 5.965], [5.222, 3.622, 9.761], [1.322, 3.255, 10.641], [3.227, 8.516, 6.436], [9.77, 9.581, 11.962], [9.683, 3.741, 19.535], [1.858, 0.207, 12.214], [3.613, 6.975, 6.109], [6.998, 2.286, 17.974], [3.589, 7.658, 15.363], [6.135, 9.835, 6.038], [8.986, 5.918, 9.666], [0.512, 7.299, 8.874], [8.463, 6.998, 11.976], [0.296, 9.447, 7.636], [5.799, 5.492, 6.413], [4.85, 7.25, 14.478], [1.337, 9.478, 10.104], [1.781, 0.335, 22.135], [5.616, 9.089, 21.656], [1.464, 7.277, 19.938], [0.412, 0.339, 23.608], [4.352, 5.476, 16.894], [9.618, 2.084, 23.236], [1.78, 7.335, 22.134], [9.618, 9.083, 23.238], [6.213, 7.329, 15.42], [0.804, 9.949, 17.719], [1.052, 7.28, 16.674], [9.368, 8.145, 19.3], [5.661, 7.338, 23.614], [5.6, 5.568, 19.549], [8.473, 0.334, 23.664], [3.011, 7.049, 17.276], [2.893, 2.085, 21.852], [0.619, 5.378, 19.501], [1.6, 3.795, 20.122], [3.376, 8.983, 17.996], [0.413, 7.338, 23.609], [8.472, 3.835, 23.662], [4.365, 9.084, 23.239], [7.029, 7.335, 22.14], [2.807, 3.515, 15.4], [0.366, 5.591, 21.651], [2.873, 0.476, 18.064], [8.141, 2.085, 21.852], [1.733, 0.335, 19.947], [9.794, 5.57, 17.909], [5.627, 2.096, 19.477], [1.78, 3.835, 22.135], [5.059, 8.854, 19.444], [8.472, 7.334, 23.665], [5.661, 0.337, 23.613], [8.142, 5.586, 21.851], [4.377, 0.362, 19.482], [3.272, 3.73, 17.436], [8.143, 9.084, 21.852], [5.661, 3.837, 23.614], [4.365, 5.584, 23.24], [0.657, 7.342, 12.219], [4.4, 1.777, 17.364], [4.366, 2.084, 23.241], [8.145, 9.659, 19.131], [6.777, 5.429, 17.961], [0.366, 9.089, 21.652], [5.615, 5.59, 21.657], [6.58, 7.45, 20.034], [0.412, 3.836, 23.607], [3.22, 3.836, 23.662], [6.38, 9.092, 17.896], [1.847, 0.807, 16.009], [0.36, 2.094, 19.497], [6.851, 3.833, 20.04], [7.03, 0.334, 22.141], [6.821, 0.339, 20.061], [9.66, 0.302, 19.699], [2.05, 5.262, 18.003], [3.221, 0.335, 23.663], [7.39, 8.884, 16.086], [0.366, 2.09, 21.65], [2.894, 9.085, 21.848], [8.816, 7.526, 16.208], [9.617, 5.585, 23.237], [7.029, 3.835, 22.14], [5.614, 2.09, 21.656], [6.323, 5.275, 16.004], [1.972, 2.312, 18.205], [3.22, 7.335, 23.662], [0.554, 9.063, 19.568], [2.893, 5.585, 21.85], [0.587, 2.775, 13.211], [10.34, 0.479, 16.442], [4.31, 3.775, 13.939], [6.106, 10.451, 15.152], [9.981, 4.777, 11.886], [7.979, 1.793, 15.082], [4.618, 10.279, 12.042], [8.253, 3.968, 18.15], [4.468, 3.806, 19.131], [10.076, 6.154, 16.146], [5.628, 3.45, 15.434], [1.896, 2.043, 14.493], [8.203, 4.694, 16.044], [4.932, 5.665, 14.161], [2.317, 6.75, 12.405], [8.372, 9.556, 14.368], [5.413, 3.467, 12.355], [9.994, 1.986, 17.505], [4.209, 6.989, 19.118], [8.587, 10.14, 17.196], [6.166, 1.767, 16.301], [7.422, 0.576, 13.823]]}, "run_times": ["melt and quench of 2 cells with the learned potential PET-MAD, 64 runs (166 atoms): 2,055 to 4,814 s each on 4 vCPUs (AMD EPYC, Intel Xeon).", "r²SCAN relaxation, 128 runs (166 atoms): 116 to 928 s each on 16 vCPUs (AMD EPYC, Intel Xeon).", "HSE06 single point, 4 runs (166 atoms): 445 to 542 s each on 16 vCPUs (AMD EPYC)."]}